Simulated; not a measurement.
{"property": "hyperfine couplings of a paramagnetic defect, as ESR and ENDOR would see them", "host": "diamond", "formula": "C", "defect": "Al on a site of C", "symbol": "Al_C", "charge": 0, "spin_S": "1/2", "method": "Every coupling is calculated by DFT, and not measured, in the plane-wave PAW program VASP 6.6.1 (a patched build), with the tensors as in Szász, Hornos, Marsman and Gali (Phys. Rev. B 88, 075202). Each is under its method's name: the screened hybrid HSE06; DD-PBE0, an unscreened hybrid with a share of 1/ε∞ = 0.173 of exact exchange (with ε∞ from r²SCAN in our DFT code); the meta-GGA r²SCAN; or the GGA PBEsol. With less exact exchange a trapped carrier tends to spread further. The cell has 216 sites, on r²SCAN's lattice from our DFT code, with the Γ point alone, a cutoff of 400 eV and the PAW files Al_GW and C. The starting structure and the spin came from an earlier search over sites, shapes and spins, in r²SCAN and HSE06 in our DFT code. HSE06 relaxed it at that spin, aiming at forces under 0.05 eV/Å. Each method was then made self-consistent at that one structure and spin, from HSE06's orbitals. The contact term includes VASP's perturbative term for the core's polarisation at C, which VASP finds with a GGA's potential in every method. It leaves out the frozen core's polarisation at Al. The calculation is scalar-relativistic, with no spin–orbit coupling, and so has no g shift and no orbital term. It has no vibrations either. Nuclear spins, moments and abundances are from EasySpin's table, after Stone (IAEA INDC(NDS)-0658 and 0650).", "lab_check": "For nuclei other than transition-metal guests' own, the method passed its check against 73 measured couplings of 45 centres: HSE06's median error in a coupling's size was 7%, with 65 within 30%. DD-PBE0's was 7%, r²SCAN's 10% and PBEsol's 19%. HSE06's median error in 16 measured quadrupole couplings' sizes was 8%, and 58 of 71 centres had the point group of their source's model. Signs weren't checked, and many of the measured values were read from abstracts or from others' tables. Another 8 measured centres have no finished calculation.", "known_error": "In tests in HSE06 on a few centres, the largest coupling of the atom with the most spin changed by up to 7% in a cell twice as large (5 centres, in SiC, AlN, Si₃N₄ and HfO₂), by up to 3% with a higher cutoff and finer grids (9 centres), and by under 1% when relaxed further (10). In the first two of those tests, weaker couplings changed by up to 11% and 6%. All of those were at the Γ point. For five more centres in smaller cells of InGaZnO₄, In₂O₃ and ZnO, three of them at a mean-value point, the higher cutoff and finer grids changed none by over 4%. In narrower gaps the spin reaches further, and the errors are larger: for Se⁺ in Si, in PBEsol, 512 sites on a mesh changed the nearest Si's coupling by about 20%, and a weaker one by over a factor of two. Each PAW file was tested on a few small radicals or free ions, against all-electron X2C in PySCF in the same functional, with the coupling's operator by our own code. Each isotope below has VASP's error in a for the worst test with s-like spin, and for the worst with pure p or d spin, whose a comes from polarisation alone, where there was such a test. Those errors are percentages of the all-electron HSE06 value, and a positive one lies on the side away from zero. With p or d spin, much of r²SCAN's and PBEsol's difference from HSE06 in a is this error in the core's treatment, so b and the atoms' spins compare the functionals more fairly. The field gradients weren't tested in that way. Quadrupole couplings of B, Zn, Ga, Ge and In may be somewhat off. Searching 61 defects again, with three times the random moves, found a lower state at 7 of their 183 stable charges (4%).", "definitions": "Couplings are for H = S·A·I, with the state's whole spin S, and include the sign of the isotope's magnetic moment. The isotropic part a is the contact term. The axial part b is half of the dipolar principal value of largest size, so an axial tensor has a + 2b along its axis and a − b across it. At g = 2, 28.0 MHz splits a line by 1 mT. Vzz is the electric field gradient's principal value of largest size, and η is |Vxx − Vyy|/|Vzz|. In the methods other than HSE06, b and Vzz are from the principal values whose axes lie nearest to HSE06's. An atom's spin is the net spin, in electrons, of all the space that is nearer to it than to any other atom, so a vacancy's is shared among its neighbours. The parts by angular momentum are those within its PAW sphere, which misses much of a diffuse orbital and can take in some of a neighbour's. Places are in Å from the defect's middle. They and the axes are in the Cartesian frame of the primitive cell below. A small v is a vacancy.", "notes": ["The quadrupole coupling of Al may be somewhat too small, through its PAW file."], "structure_in_HSE06": {"in_words": "One Al lies on a 4-fold site of C, with 4 C at 1.77 to 1.84 Å.", "atoms_as_element_x_y_z_spin": ["Al 0.00 0.00 0.00 0.06", "C 1.06 -1.00 -1.00 0.03", "C -1.00 1.06 -1.00 0.03", "C -1.00 -1.00 1.06 0.03", "C 1.06 1.06 1.06 0.35"]}, "spin_on_all_atoms_by_element": {"HSE06": {"Al": 0.06, "C": 0.94}, "DD-PBE0": {"Al": 0.06, "C": 0.94}, "r²SCAN": {"Al": 0.05, "C": 0.95}, "PBEsol": {"Al": 0.05, "C": 0.95}}, "isotopes": {"²⁷Al": {"I": "5/2", "γ/2π_MHz/T": 11.103, "Q_barn": 0.1466, "natural_abundance_percent": 100.0, "tests_on_radicals": {"with s-like spin": {"all_electron_a_in_HSE06_MHz": 640, "VASP's_error_percent": {"HSE06": -1, "r²SCAN": -5, "PBEsol": 0}}, "with pure p spin": {"all_electron_a_in_HSE06_MHz": -118, "VASP's_error_percent": {"HSE06": 4, "r²SCAN": 11, "PBEsol": -4}}, "VASP's_error_in_b_in_HSE06_percent": 0}}, "¹³C": {"I": "1/2", "γ/2π_MHz/T": 10.708, "natural_abundance_percent": 1.07, "tests_on_radicals": {"with s-like spin": {"all_electron_a_in_HSE06_MHz": 288, "VASP's_error_percent": {"HSE06": 1, "r²SCAN": 9, "PBEsol": 5}}, "with pure p spin": {"all_electron_a_in_HSE06_MHz": 83.2, "VASP's_error_percent": {"HSE06": 5, "r²SCAN": 40, "PBEsol": 19}}, "VASP's_error_in_b_in_HSE06_percent": 3}}}, "about_the_shells": "No symmetry was imposed on the runs. The approximate point group has those of the crystal's operations that keep the nearby atoms within 0.07 Å (0.2 Å in a flexible network, if its bonds match), and the main spins and their couplings within 15%, in HSE06 or on a mesh if one was run. Spins and tensors are averaged over it, since the supercell and its k-point often have less symmetry than the defect. Where they split like nuclei by more than that, the group found is too low. A shell is the nuclei of one element that lie about as far from the defect's middle and whose principal values match within about 5% of the largest, by symmetry or by chance. Its values are their mean, and its place, neighbours and axis are those of one of them. Only the defect's own atoms, those with the most spin and the most strongly coupled are given, and none that lies nearly as close to the defect's image in the next cell. The values are for one frozen structure, whose spin can be gathered on fewer atoms than ESR finds. A real centre that hops or tunnels between like distortions shows their average, and one on another of the host's sites may differ.", "approximate_point_group": "C3v", "shells": [{"nucleus": "²⁷Al", "count": 1, "role": "the defect's own", "place_Å": "0.00 0.00 0.00", "from_the_nearest_atom_with_the_most_spin_Å": 1.84, "neighbours": "4 C at 1.77 to 1.84 Å", "spin_on_each_atom": {"HSE06": 0.063, "DD-PBE0": 0.06, "r²SCAN": 0.051, "PBEsol": 0.052}, "spin_in_its_sphere_in_HSE06": {"s": -0.003, "p": 0.057, "d": 0.026}, "isotropic_a_MHz": {"HSE06": -43.6, "DD-PBE0": -35.1, "r²SCAN": -19.2, "PBEsol": -8.97}, "axial_b_MHz": {"HSE06": 24.4, "DD-PBE0": 22.7, "r²SCAN": 18.3, "PBEsol": 18.2}, "principal_values_in_HSE06_MHz": [-67.9, -67.9, 5.12], "axis_of_b_in_HSE06": "0.58 0.58 0.58", "quadrupole_coupling_eQVzz/h_MHz": {"HSE06": 22.4, "DD-PBE0": 21.3, "r²SCAN": 18.4, "PBEsol": 18.0}, "η_in_HSE06": 0.0}, {"nucleus": "¹³C", "count": 1, "role": "the one with the most spin in HSE06", "place_Å": "1.06 1.06 1.06", "neighbours": "3 C at 1.49 to 1.50 Å and 1 Al at 1.84 Å", "spin_on_each_atom": {"HSE06": 0.346, "DD-PBE0": 0.316, "r²SCAN": 0.268, "PBEsol": 0.238}, "spin_in_its_sphere_in_HSE06": {"s": 0.014, "p": 0.232}, "isotropic_a_MHz": {"HSE06": 44.9, "DD-PBE0": 36.7, "r²SCAN": 45.4, "PBEsol": 19.8}, "core's_part_of_a_in_HSE06_MHz": -50.4, "axial_b_MHz": {"HSE06": 43.1, "DD-PBE0": 39.5, "r²SCAN": 34.4, "PBEsol": 29.5}, "principal_values_in_HSE06_MHz": [131, 1.86, 1.86], "axis_of_b_in_HSE06": "0.58 0.58 0.58"}, {"nucleus": "¹³C", "count": 3, "place_Å": "0.91 2.71 2.71", "from_the_nearest_atom_with_the_most_spin_Å": 2.34, "neighbours": "4 C at 1.53 to 1.55 Å", "spin_on_each_atom": {"HSE06": 0.043, "DD-PBE0": 0.041, "r²SCAN": 0.038, "PBEsol": 0.034}, "spin_in_its_sphere_in_HSE06": {"s": 0.004, "p": 0.031}, "isotropic_a_MHz": {"HSE06": 19.4, "DD-PBE0": 17.5, "r²SCAN": 18.7, "PBEsol": 13.0}, "core's_part_of_a_in_HSE06_MHz": -6.42, "axial_b_MHz": {"HSE06": 6.25, "DD-PBE0": 5.93, "r²SCAN": 5.6, "PBEsol": 4.87}, "principal_values_in_HSE06_MHz": [31.9, 13.3, 13.1], "axis_of_b_in_HSE06": "0.49 0.62 0.62"}, {"nucleus": "¹³C", "count": 3, "place_Å": "1.81 1.82 0.02", "from_the_nearest_atom_with_the_most_spin_Å": 1.5, "neighbours": "4 C at 1.50 to 1.56 Å", "spin_on_each_atom": {"HSE06": 0.014, "DD-PBE0": 0.015, "r²SCAN": 0.012, "PBEsol": 0.017}, "spin_in_its_sphere_in_HSE06": {"s": -0.001, "p": 0.007}, "isotropic_a_MHz": {"HSE06": -11.4, "DD-PBE0": -9.86, "r²SCAN": -8.17, "PBEsol": -6.11}, "core's_part_of_a_in_HSE06_MHz": -1.87, "axial_b_MHz": {"HSE06": 3.36, "DD-PBE0": 3.25, "r²SCAN": 3.06, "PBEsol": 2.8}, "principal_values_in_HSE06_MHz": [-15.4, -14.2, -4.69], "axis_of_b_in_HSE06": "0.69 0.69 0.19"}, {"nucleus": "¹³C", "count": 3, "place_Å": "-1.00 1.06 -1.00", "from_the_nearest_atom_with_the_most_spin_Å": 2.92, "neighbours": "3 C at 1.50 to 1.52 Å and 1 Al at 1.77 Å", "spin_on_each_atom": {"HSE06": 0.032, "DD-PBE0": 0.032, "r²SCAN": 0.029, "PBEsol": 0.029}, "spin_in_its_sphere_in_HSE06": {"s": 0.001, "p": 0.022}, "isotropic_a_MHz": {"HSE06": 3.4, "DD-PBE0": 2.63, "r²SCAN": 3.25, "PBEsol": 1.14}, "core's_part_of_a_in_HSE06_MHz": -4.84, "axial_b_MHz": {"HSE06": 4.62, "DD-PBE0": 4.52, "r²SCAN": 4.24, "PBEsol": 3.94}, "principal_values_in_HSE06_MHz": [12.7, -1.23, -1.22], "axis_of_b_in_HSE06": "0.69 -0.22 0.69"}, {"nucleus": "¹³C", "count": 3, "place_Å": "0.01 3.59 3.59", "from_the_nearest_atom_with_the_most_spin_Å": 3.72, "neighbours": "4 C at 1.53 to 1.54 Å", "spin_on_each_atom": {"HSE06": 0.009, "DD-PBE0": 0.009, "r²SCAN": 0.009, "PBEsol": 0.009}, "spin_in_its_sphere_in_HSE06": {"s": 0.001, "p": 0.006}, "isotropic_a_MHz": {"HSE06": 3.61, "DD-PBE0": 3.28, "r²SCAN": 3.38, "PBEsol": 2.57}, "core's_part_of_a_in_HSE06_MHz": -1.34, "axial_b_MHz": {"HSE06": 1.61, "DD-PBE0": 1.57, "r²SCAN": 1.59, "PBEsol": 1.42}, "principal_values_in_HSE06_MHz": [6.84, 2.04, 1.95], "axis_of_b_in_HSE06": "-0.18 0.69 0.69"}, {"nucleus": "¹³C", "count": 3, "place_Å": "-1.79 0.04 -1.79", "from_the_nearest_atom_with_the_most_spin_Å": 4.17, "neighbours": "4 C at 1.52 to 1.56 Å", "spin_on_each_atom": {"HSE06": 0.012, "DD-PBE0": 0.012, "r²SCAN": 0.012, "PBEsol": 0.013}, "spin_in_its_sphere_in_HSE06": {"p": 0.009}, "isotropic_a_MHz": {"HSE06": 0.91, "DD-PBE0": 0.7, "r²SCAN": 1.47, "PBEsol": 0.29}, "core's_part_of_a_in_HSE06_MHz": -1.98, "axial_b_MHz": {"HSE06": 2.0, "DD-PBE0": 2.03, "r²SCAN": 2.08, "PBEsol": 1.97}, "principal_values_in_HSE06_MHz": [4.9, -1.17, -1.02], "axis_of_b_in_HSE06": "0.64 0.44 0.64"}, {"nucleus": "¹³C", "count": 3, "place_Å": "1.80 3.58 1.80", "from_the_nearest_atom_with_the_most_spin_Å": 2.73, "neighbours": "4 C at 1.54 Å", "spin_on_each_atom": {"HSE06": -0.001, "DD-PBE0": 0.0, "r²SCAN": 0.0, "PBEsol": 0.002}, "spin_in_its_sphere_in_HSE06": {"s": -0.001}, "isotropic_a_MHz": {"HSE06": -3.6, "DD-PBE0": -3.14, "r²SCAN": -3.07, "PBEsol": -2.07}, "core's_part_of_a_in_HSE06_MHz": 0.01, "axial_b_MHz": {"HSE06": 0.55, "DD-PBE0": 0.57, "r²SCAN": 0.66, "PBEsol": 0.62}, "principal_values_in_HSE06_MHz": [-4.32, -3.97, -2.49], "axis_of_b_in_HSE06": "0.54 0.65 0.54"}], "agreement_between_methods": {"about": "Each is against HSE06. The overlap is 1 − Σ|s − s′|/Σ(|s| + |s′|) over all atoms, and is 1 where their spins are the same. The counts and the mean are over the shells above that have a principal value of 5 MHz or more in HSE06, and the mean is of the changes' sizes, in the principal value whose axis lies nearest to that of HSE06's largest.", "DD-PBE0": {"overlap_of_the_atoms'_spins": 0.96, "shells_with_the_same_sign_of_a": "6 of 6", "same_strongest_shell": true, "mean_change_in_the_largest_principal_value_percent": 10}, "r²SCAN": {"overlap_of_the_atoms'_spins": 0.88, "shells_with_the_same_sign_of_a": "6 of 6", "same_strongest_shell": true, "mean_change_in_the_largest_principal_value_percent": 17}, "PBEsol": {"overlap_of_the_atoms'_spins": 0.84, "shells_with_the_same_sign_of_a": "6 of 6", "same_strongest_shell": true, "mean_change_in_the_largest_principal_value_percent": 36}}, "host_crystal": {"space_group": "Fd-3m", "primitive_cell_Å": ["0.0000 1.7799 -1.7799", "-1.7799 -1.7799 0.0000", "0.0000 1.7799 1.7799"], "supercell_matrix": [[-3, 0, 3], [-3, 0, -3], [-3, -6, -3]], "nearest_image_Å": 10.7}, "run_times": ["a rough start in PBEsol or PBEsol+U, an HSE06 relaxation, and the couplings in HSE06 and then in the three other methods, in VASP (216 atoms): 2,939 s on 16 vCPUs (AMD EPYC)."]}